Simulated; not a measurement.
{"formula": "Nd2Tc2O7", "space_group": "Fd-3m", "property": "altermagnetism and spin splitting", "method": {"name": "r²SCAN", "program": "our DFT code", "known_error": "Its classing of a given order agreed with a second analysis for all 137 antiferromagnets in our tests, so it is as sure as the calculated order and structure."}, "notes": ["These values belong to the calculated collinear order, which may well not be the real one, and another order would have others.", "The class leaves out the moments of the 4f electrons that are held in the core, and so holds only while those have no order of their own.", "The remaining notes are on the crystal's structure and ground state.", "Nd is calculated as trivalent, with its 4f electrons held in the core, so their moment and levels are left out. Its PAW file is pslibrary's, regenerated with an added f projector that was set by agreement with VASP.", "r²SCAN can choose the wrong magnetic order, or give one to a crystal that really has none."], "caution": "The crystal's structure or ground state is in some doubt; see the notes after the results.", "structure": {"origin_choice": 2, "cell": {"a": 10.449}, "sites": [["Nd", "16c", 0, 0, 0], ["Tc", "16d", 0.5, 0.5, 0.5], ["O", "8a", 0.125, 0.125, 0.125], ["O", "48f", 0.42, 0.125, 0.125]], "relaxed_in": "r²SCAN", "starting_structure": "a calculated one from the Materials Project"}, "values": {"is_altermagnet_without_4f_moments": false, "largest_spin_moment_within_a_sphere_without_4f_moments_μB": 1.71, "best_other_order_less_best_altermagnet_meV_per_magnetic_atom": -6.2}, "ground_state": {"method": "r²SCAN", "program": "our DFT code", "energy_above_hull_meV_per_atom": 0, "magnetic_order_without_4f_moments": "antiferromagnetic"}, "notes_on_the_results": {"notes": ["In the calculated order, spins are opposed in 2/3 of the Tc–Tc pairs at 3.69 Å. The real crystal's pattern can be another.", "It isn't an altermagnet, since a translation takes one spin's atoms to the other's, which makes the two spins' bands the same at every k-point. Of the orders that were searched, the best altermagnet lies 6.2 meV per Tc higher. That compares the best order of each sort on the structure and k-points of the search's rougher runs, and so leaves out what each gains by relaxing. The two oppose about the same shares of the near pairs of spins, so a list of orders by those shares may show them as one.", "The remaining notes are on the crystal's structure and ground state.", "In its magnetic order, a distortion shifts atoms by up to 0.03 Å, which is averaged out in the structure that is given.", "Without a U, the gap in r²SCAN of a compound with moments on an open d shell can be several times too narrow."]}}